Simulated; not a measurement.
{"formula": "PuO(CO3)", "space_group": "P6_3/mmc", "property": "electric field gradients and quadrupole couplings", "method": {"name": "r²SCAN+U (U = 1 eV on Pu)", "program": "dft", "known_error": "In our tests on 74 crystals, none a known magnet or with a U, 83 quadrupole couplings lay typically 10% from the measured ones, but small ones can be far off, and in four salts with nearly degenerate d orbitals Fe's Mössbauer splittings were mostly 1.6 to 3 times too large."}, "notes": ["The gradients are for atoms at rest. Vzz is the tensor's principal value of largest size. A coupling is the size of eQVzz/h, for the isotope's tabulated quadrupole moment Q (Stone, IAEA, INDC(NDS)-0833, 2021). A site's number counts its element's sites in the structure's order.", "Spin–orbit coupling is left out, which can move the gradients at and beside Pu. In our tests it moved some heavy elements' by next to nothing, and Bi's in Bi₂Se₃ by over half.", "The gradients are those of the magnetic state, whose order, uneven filling of the orbitals or slight distortion can give a site a gradient or an asymmetry that the structure's symmetry forbids. Where it makes a site's atoms differ, the largest is given. An NQR line leaves out the hyperfine field of that order, which would split it.", "The remaining notes are on the crystal's structure and ground state.", "With spin–orbit coupling a gap in r²SCAN+U is usually too narrow, so it needn't be nearer the real one than the gap without.", "r²SCAN+U can choose the wrong magnetic order, or give one to a crystal that really has none."], "caution": "The crystal's structure or ground state is in some doubt; see the notes after the results.", "structure": {"cell": {"a": 5.003, "c": 8.261}, "sites": [["Pu", "2b", 0, 0, 0.25], ["C", "2c", "1/3", "2/3", 0.25], ["O", "2a", 0, 0, 0], ["O", "6h", 0.4811, 0.9622, 0.25]], "relaxed_in": "r²SCAN+U (U = 1 eV on Pu)", "starting_structure": "a calculated one from the Alexandria database"}, "values": {"sites": {"Pu": {"Vzz_1e21_V_per_m2": null}, "C": {"Vzz_1e21_V_per_m2": 2.94, "asymmetry": 0.03}, "O1": {"Vzz_1e21_V_per_m2": 2.82, "asymmetry": 0.43, "Vzz_axis": "along c (towards a neighbouring Pu)", "isotope": "17O", "quadrupole_coupling_size_MHz": 1.75, "highest_NQR_line_MHz": 0.507}, "O2": {"Vzz_1e21_V_per_m2": 9.58, "asymmetry": 0.47, "Vzz_axis": "at right angles to c (towards a neighbouring C)", "isotope": "17O", "quadrupole_coupling_size_MHz": 5.93, "highest_NQR_line_MHz": 1.71}}}, "ground_state": {"method": "r²SCAN+U", "program": "dft", "energy_above_hull_meV_per_atom": 36, "magnetic_order": "antiferromagnetic"}, "notes_on_the_results": {"notes": ["In 10²¹ V/m², Vzz comes out as −40.4 (asymmetry 0.22) at Pu. That isn't given as a value, since the f shell may be partly filled, and this calculation can't be relied on for which of its orbitals are filled.", "By Löwdin's projections, O1's p orbital along the axis of Vzz holds 1.49 electrons, and the two across it 1.62 each on average; O2's p orbital along the axis of Vzz holds 1.43 electrons, and the two across it 1.68 each on average. These counts move charge from anions to cations, so they compare only between sites with like neighbours, and to about 0.03 electron. In our tests such counts followed large changes of a gradient, but not always those of about 10%.", "The remaining notes are on the crystal's structure and ground state.", "The ground state's moments on plutonium are the spins alone, without the orbital moments that spin–orbit coupling brings. The real moments on plutonium, and their order, may be quite different, or they may vanish.", "An order of the f orbitals strains the crystal by up to 0.3%, which is averaged out in the structure that is given.", "The electrons with a U may settle in several states, and this is the lowest that a search found in this cell."]}, "run_times": {"this_property": ["r²SCAN+U single point with electric field gradients (24 atoms, 128 k-points, spin-polarised): 92 s on 16 vCPUs (Intel Xeon).", "r²SCAN+U single point (24 atoms, 128 k-points, spin-polarised): 77 s on 16 vCPUs (Intel Xeon).", "Together these used 45 vCPU-minutes."]}}